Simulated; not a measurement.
{"formula": "KV(HPO3)2", "space_group": "Cmc2_1", "property": "infrared spectrum", "method": {"name": "r²SCAN+U (U = 1 eV on V), from the harmonic vibrations at Γ and the Born charges, with those charges from Berry phases, and with the electronic permittivity in HSE06", "program": "dft", "known_error": "In our tests of r²SCAN on 200 measured infrared and Raman lines of 41 crystals, half of the frequencies were within 1.6% and nine in ten within 7%, soft ones worst, but no intensity was compared with a measurement; none of those tests was on a magnet."}, "notes": ["In our tests HSE06's electronic permittivity was 5% below the measured one in MnO, and 7 to 25% below PBEsol+U's in four oxides.", "By symmetry, the optical modes are 14A2, seen in Raman spectra alone; and 21A1 + 13B1 + 21B2, seen in both Raman and infrared spectra.", "Only a few kinds of bond are examined in naming a mode's motion, so it may also stretch others.", "The lines are at their harmonic, transverse frequencies. Stability away from Γ wasn't calculated. Intensities are areas, averaged over directions and for a mole of the formula as it's written. A relative one has the largest as 100, and is null where symmetry forbids the line. Brackets give the direction of the field that is absorbed. Only the main shares of the kinetic energy are given.", "Harmonic stretches of bonds to H lie several per cent above the real ones.", "The remaining notes are on the crystal's structure and ground state.", "In our tests on oxides, the gap in r²SCAN with a U missed measured ones by 0.5 eV on average, and was about as often too wide as too narrow.", "r²SCAN+U can choose the wrong magnetic order, or give one to a crystal that really has none.", "With a U, an order of the d orbitals can distort a crystal far more than it really does."], "caution": "The crystal's structure or ground state is in some doubt; see the notes after the results.", "structure": {"cell": {"a": 5.318, "b": 9.311, "c": 12.186}, "sites": [["K", "4a", 0, 0.1646, 0], ["V", "4a", 0, 0.1683, 0.2954], ["H", "4a", 0, 0.1674, 0.5506], ["H", "4a", 0, 0.4984, 0.7386], ["P", "4a", 0, 0.1661, 0.6649], ["P", "4a", 0, 0.4978, 0.8527], ["O", "4a", 0, 0.0089, 0.6975], ["O", "4a", 0, 0.3472, 0.394], ["O", "8b", 0.2358, 0.4175, 0.8924], ["O", "8b", 0.2383, 0.2463, 0.6983]], "relaxed_in": "r²SCAN+U (U = 1 eV on V)", "starting_structure": "a calculated one from the Materials Cloud three-dimensional crystals database, as copied in the data set Massive Atomic Diversity"}, "values": {"infrared_active_lines": 55, "strongest_line_cm-1": 1017, "its_intensity_km_per_mol": 2136, "total_intensity_km_per_mol": 8339, "highest_polar_longitudinal_frequency_cm-1": 2557, "lines": [{"frequency_cm-1": 47, "symmetry": "A1 (∥ c)", "relative_intensity": 0, "raman_active": true, "kinetic_energy": "O 46%, P 27%, V 25%", "motion": "shifts HPO₃ groups"}, {"frequency_cm-1": 48, "symmetry": "A2", "relative_intensity": null, "raman_active": true, "kinetic_energy": "O 45%, P 27%, V 25%", "motion": "shifts HPO₃ groups"}, {"frequency_cm-1": 61, "symmetry": "B1 (∥ a)", "relative_intensity": 0, "raman_active": true, "kinetic_energy": "O 100%", "motion": "turns HPO₃ groups"}, {"frequency_cm-1": 62, "symmetry": "A2", "relative_intensity": null, "raman_active": true, "kinetic_energy": "O 99%", "motion": "turns HPO₃ groups"}, {"frequency_cm-1": 81, "symmetry": "A1 (∥ c)", "relative_intensity": 0, "raman_active": true, "kinetic_energy": "K 60%, O 33%"}, {"frequency_cm-1": 82, "symmetry": "A2", "relative_intensity": null, "raman_active": true, "kinetic_energy": "K 58%, O 34%"}, {"frequency_cm-1": 84, "symmetry": "B2 (∥ b)", "relative_intensity": 0, "raman_active": true, "kinetic_energy": "O 44%, P 30%, V 25%", "motion": "shifts HPO₃ groups"}, {"frequency_cm-1": 99, "symmetry": "B2 (∥ b)", "relative_intensity": 0, "raman_active": true, "kinetic_energy": "O 78%"}, {"frequency_cm-1": 102, "symmetry": "B1 (∥ a)", "relative_intensity": 1, "raman_active": true, "kinetic_energy": "O 69%, K 19%"}, {"frequency_cm-1": 106, "symmetry": "B2 (∥ b)", "relative_intensity": 1, "raman_active": true, "kinetic_energy": "K 74%"}, {"frequency_cm-1": 109, "symmetry": "B1 (∥ a)", "relative_intensity": 0, "raman_active": true, "kinetic_energy": "K 65%, O 22%"}, {"frequency_cm-1": 116, "symmetry": "A1 (∥ c)", "relative_intensity": 0, "raman_active": true, "kinetic_energy": "O 52%, K 38%"}, {"frequency_cm-1": 120, "symmetry": "A2", "relative_intensity": null, "raman_active": true, "kinetic_energy": "O 50%, K 38%"}, {"frequency_cm-1": 126, "symmetry": "A1 (∥ c)", "relative_intensity": 4, "raman_active": true, "kinetic_energy": "K 84%"}, {"frequency_cm-1": 135, "symmetry": "B2 (∥ b)", "relative_intensity": 0, "raman_active": true, "kinetic_energy": "K 96%"}, {"frequency_cm-1": 170, "symmetry": "A2", "relative_intensity": null, "raman_active": true, "kinetic_energy": "O 99%", "motion": "turns HPO₃ groups"}, {"frequency_cm-1": 170, "symmetry": "B1 (∥ a)", "relative_intensity": 0, "raman_active": true, "kinetic_energy": "O 100%", "motion": "turns HPO₃ groups"}, {"frequency_cm-1": 226, "symmetry": "A2", "relative_intensity": null, "raman_active": true, "kinetic_energy": "O 79%", "motion": "turns HPO₃ groups"}, {"frequency_cm-1": 227, "symmetry": "A1 (∥ c)", "relative_intensity": 0, "raman_active": true, "kinetic_energy": "O 71%, P 25%", "motion": "shifts HPO₃ groups"}, {"frequency_cm-1": 227, "symmetry": "B2 (∥ b)", "relative_intensity": 0, "raman_active": true, "kinetic_energy": "O 72%, P 23%", "motion": "shifts HPO₃ groups"}, {"frequency_cm-1": 229, "symmetry": "B1 (∥ a)", "relative_intensity": 0, "raman_active": true, "kinetic_energy": "O 82%"}, {"frequency_cm-1": 243, "symmetry": "A1 (∥ c)", "relative_intensity": 0, "raman_active": true, "kinetic_energy": "O 51%, P 39%", "motion": "shifts HPO₃ groups"}, {"frequency_cm-1": 248, "symmetry": "B2 (∥ b)", "relative_intensity": 0, "raman_active": true, "kinetic_energy": "O 52%, P 40%", "motion": "shifts HPO₃ groups"}, {"frequency_cm-1": 259, "symmetry": "B2 (∥ b)", "relative_intensity": 0, "raman_active": true, "kinetic_energy": "O 70%, P 17%", "motion": "turns HPO₃ groups"}, {"frequency_cm-1": 262, "symmetry": "A1 (∥ c)", "relative_intensity": 0, "raman_active": true, "kinetic_energy": "O 73%, P 17%", "motion": "turns HPO₃ groups"}, {"frequency_cm-1": 275, "symmetry": "B1 (∥ a)", "relative_intensity": 2, "raman_active": true, "kinetic_energy": "O 70%, V 17%", "motion": "turns HPO₃ groups"}, {"frequency_cm-1": 276, "symmetry": "A2", "relative_intensity": null, "raman_active": true, "kinetic_energy": "O 76%", "motion": "turns HPO₃ groups"}, {"frequency_cm-1": 329, "symmetry": "A1 (∥ c)", "relative_intensity": 0, "raman_active": true, "kinetic_energy": "V 54%, O 45%", "motion": "stretches V–O"}, {"frequency_cm-1": 331, "symmetry": "B2 (∥ b)", "relative_intensity": 34, "raman_active": true, "kinetic_energy": "V 53%, O 46%", "motion": "stretches V–O"}, {"frequency_cm-1": 337, "symmetry": "A2", "relative_intensity": null, "raman_active": true, "kinetic_energy": "O 51%, V 47%"}, {"frequency_cm-1": 338, "symmetry": "B1 (∥ a)", "relative_intensity": 41, "raman_active": true, "kinetic_energy": "O 53%, V 44%"}, {"frequency_cm-1": 360, "symmetry": "A1 (∥ c)", "relative_intensity": 3, "raman_active": true, "kinetic_energy": "V 67%, O 17%"}, {"frequency_cm-1": 367, "symmetry": "B2 (∥ b)", "relative_intensity": 0, "raman_active": true, "kinetic_energy": "V 63%, P 24%"}, {"frequency_cm-1": 447, "symmetry": "B1 (∥ a)", "relative_intensity": 0, "raman_active": true, "kinetic_energy": "O 67%, P 24%", "motion": "bends HPO₃ groups"}, {"frequency_cm-1": 448, "symmetry": "A2", "relative_intensity": null, "raman_active": true, "kinetic_energy": "O 68%, P 23%", "motion": "bends HPO₃ groups"}, {"frequency_cm-1": 454, "symmetry": "B2 (∥ b)", "relative_intensity": 0, "raman_active": true, "kinetic_energy": "O 69%, P 22%", "motion": "bends HPO₃ groups"}, {"frequency_cm-1": 454, "symmetry": "A1 (∥ c)", "relative_intensity": 0, "raman_active": true, "kinetic_energy": "O 70%, P 22%", "motion": "bends HPO₃ groups"}, {"frequency_cm-1": 498, "symmetry": "A1 (∥ c)", "relative_intensity": 0, "raman_active": true, "kinetic_energy": "O 77%, P 17%", "motion": "bends HPO₃ groups"}, {"frequency_cm-1": 498, "symmetry": "B2 (∥ b)", "relative_intensity": 0, "raman_active": true, "kinetic_energy": "O 77%, P 17%", "motion": "bends HPO₃ groups"}, {"frequency_cm-1": 500, "symmetry": "B1 (∥ a)", "relative_intensity": 1, "raman_active": true, "kinetic_energy": "O 76%, P 15%", "motion": "bends HPO₃ groups"}, {"frequency_cm-1": 500, "symmetry": "A2", "relative_intensity": null, "raman_active": true, "kinetic_energy": "O 76%, P 16%", "motion": "bends HPO₃ groups"}, {"frequency_cm-1": 534, "symmetry": "A1 (∥ c)", "relative_intensity": 10, "raman_active": true, "kinetic_energy": "O 52%, P 47%", "motion": "bends HPO₃ groups"}, {"frequency_cm-1": 556, "symmetry": "B2 (∥ b)", "relative_intensity": 0, "raman_active": true, "kinetic_energy": "O 58%, P 40%", "motion": "bends HPO₃ groups"}, {"frequency_cm-1": 664, "symmetry": "A1 (∥ c)", "relative_intensity": 12, "raman_active": true, "kinetic_energy": "O 61%, P 31%", "motion": "bends HPO₃ groups"}, {"frequency_cm-1": 694, "symmetry": "B2 (∥ b)", "relative_intensity": 0, "raman_active": true, "kinetic_energy": "O 63%, P 28%", "motion": "bends HPO₃ groups"}, {"frequency_cm-1": 961, "symmetry": "A2", "relative_intensity": null, "raman_active": true, "kinetic_energy": "P 46%, O 45%", "motion": "stretches P–O antisymmetrically"}, {"frequency_cm-1": 961, "symmetry": "B1 (∥ a)", "relative_intensity": 0, "raman_active": true, "kinetic_energy": "P 46%, O 44%", "motion": "stretches P–O antisymmetrically"}, {"frequency_cm-1": 995, "symmetry": "B2 (∥ b)", "relative_intensity": 5, "raman_active": true, "kinetic_energy": "O 85%", "motion": "stretches P–O symmetrically"}, {"frequency_cm-1": 996, "symmetry": "A1 (∥ c)", "relative_intensity": 0, "raman_active": true, "kinetic_energy": "O 85%", "motion": "stretches P–O symmetrically"}, {"frequency_cm-1": 1017, "symmetry": "A2", "relative_intensity": null, "raman_active": true, "kinetic_energy": "P 40%, O 39%, H 21%", "motion": "stretches P–O antisymmetrically"}, {"frequency_cm-1": 1017, "symmetry": "B2 (∥ b)", "relative_intensity": 0, "raman_active": true, "kinetic_energy": "H 62%, P 23%, O 15%", "motion": "bends HPO₃ groups"}, {"frequency_cm-1": 1017, "symmetry": "B1 (∥ a)", "relative_intensity": 100, "raman_active": true, "kinetic_energy": "O 42%, P 35%, H 23%", "motion": "stretches P–O antisymmetrically"}, {"frequency_cm-1": 1020, "symmetry": "A1 (∥ c)", "relative_intensity": 0, "raman_active": true, "kinetic_energy": "H 58%, P 24%, O 17%", "motion": "bends HPO₃ groups"}, {"frequency_cm-1": 1025, "symmetry": "A2", "relative_intensity": null, "raman_active": true, "kinetic_energy": "H 89%", "motion": "bends HPO₃ groups"}, {"frequency_cm-1": 1027, "symmetry": "B1 (∥ a)", "relative_intensity": 22, "raman_active": true, "kinetic_energy": "H 82%", "motion": "bends HPO₃ groups"}, {"frequency_cm-1": 1039, "symmetry": "A1 (∥ c)", "relative_intensity": 0, "raman_active": true, "kinetic_energy": "H 67%, O 19%", "motion": "bends HPO₃ groups"}, {"frequency_cm-1": 1042, "symmetry": "B2 (∥ b)", "relative_intensity": 1, "raman_active": true, "kinetic_energy": "H 59%, O 28%", "motion": "bends HPO₃ groups"}, {"frequency_cm-1": 1050, "symmetry": "A1 (∥ c)", "relative_intensity": 1, "raman_active": true, "kinetic_energy": "O 51%, P 32%, H 17%", "motion": "stretches P–O antisymmetrically"}, {"frequency_cm-1": 1053, "symmetry": "B2 (∥ b)", "relative_intensity": 79, "raman_active": true, "kinetic_energy": "O 39%, P 35%, H 26%", "motion": "stretches P–O antisymmetrically"}, {"frequency_cm-1": 1070, "symmetry": "A1 (∥ c)", "relative_intensity": 12, "raman_active": true, "kinetic_energy": "O 80%", "motion": "stretches P–O symmetrically"}, {"frequency_cm-1": 1076, "symmetry": "B1 (∥ a)", "relative_intensity": 15, "raman_active": true, "kinetic_energy": "H 68%, O 29%", "motion": "bends HPO₃ groups"}, {"frequency_cm-1": 1078, "symmetry": "A2", "relative_intensity": null, "raman_active": true, "kinetic_energy": "H 66%, O 30%", "motion": "bends HPO₃ groups"}, {"frequency_cm-1": 1089, "symmetry": "B2 (∥ b)", "relative_intensity": 2, "raman_active": true, "kinetic_energy": "O 79%", "motion": "stretches P–O symmetrically"}, {"frequency_cm-1": 1104, "symmetry": "B2 (∥ b)", "relative_intensity": 34, "raman_active": true, "kinetic_energy": "O 57%, H 26%, P 17%", "motion": "stretches P–O antisymmetrically"}, {"frequency_cm-1": 1106, "symmetry": "A1 (∥ c)", "relative_intensity": 0, "raman_active": true, "kinetic_energy": "O 52%, H 30%, P 18%", "motion": "stretches P–O antisymmetrically"}, {"frequency_cm-1": 2551, "symmetry": "A1 (∥ c)", "relative_intensity": 3, "raman_active": true, "kinetic_energy": "H 97%", "motion": "stretches P–H"}, {"frequency_cm-1": 2552, "symmetry": "B2 (∥ b)", "relative_intensity": 0, "raman_active": true, "kinetic_energy": "H 97%", "motion": "stretches P–H"}, {"frequency_cm-1": 2556, "symmetry": "A1 (∥ c)", "relative_intensity": 0, "raman_active": true, "kinetic_energy": "H 97%", "motion": "stretches P–H"}, {"frequency_cm-1": 2557, "symmetry": "B2 (∥ b)", "relative_intensity": 0, "raman_active": true, "kinetic_energy": "H 97%", "motion": "stretches P–H"}]}, "ground_state": {"method": "r²SCAN+U", "program": "dft", "energy_above_hull_meV_per_atom": 0, "magnetic_order": "ferromagnetic", "kind_of_order_is_decided_in_this_method": false}, "notes_on_the_results": {"notes": ["The Born charges, as means over directions and each element's atoms, are 1.23 for K, 3.74 for V, −0.21 for H, 3.24 for P and −1.84 for O. A line's dipole needn't follow from the mean Born charges, since their principal values run from 2.60 to 4.55 for V, from 1.38 to 4.14 for P and from −3.65 to −0.96 for O.", "The remaining notes are on the crystal's structure and ground state.", "The crystal's relaxation began in space group P6_3mc with 24 atoms in the primitive cell, and didn't keep that symmetry.", "The magnetic order is undecided, since the lowest states are too close to rank with confidence.", "The gap depends on the order: in r²SCAN+U and on the same k-points, another state, with opposed spins and no net moment, has a gap that is 0.33 eV wider."]}, "run_times": {"this_property": ["r²SCAN+U finite-difference Γ-point phonons with their ground state (24 atoms, 80 k-points, spin-polarised): 15 min on 16 vCPUs (AMD EPYC).", "r²SCAN+U single point with Berry-phase polarisation, 45 runs (24 atoms, 147 k-points, spin-polarised): 16 to 65 s each on 16 vCPUs, summing to 31 min.", "HSE06 single point (24 atoms, 32 k-points, spin-polarised): 4.4 min on 16 vCPUs (AMD EPYC).", "HSE06 DFPT permittivity and Born charges with their ground state (24 atoms, 32 k-points, further k-points of its own for the field's response, spin-polarised): 3.9 min on 32 vCPUs (AMD EPYC).", "Together these used 15 vCPU-hours."]}}